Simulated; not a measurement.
{"formula": "Zr2Pt3Ga5", "space_group": "Cmc2_1", "property": "relaxed structure and formation energy", "method": {"name": "r²SCAN", "program": "dft", "known_error": "On alloys and other crystals with few anions or none in our tests, it missed measured formation enthalpies by 0.05 eV per atom and volumes by 1.5% on average. Its competing phases and elements may have used any of our builds. Put on one zero, their energies agreed within 0.13 meV per atom in nine of ten, but about one magnetic run in fifty ended in another state."}, "notes": ["A learned potential took the relaxation's first steps, and DFT finished it. No distortion of lower symmetry was looked for, except any that an order of spins or orbitals brings, so the crystal may be unstable against one.", "The values with spin–orbit coupling rest on a further run, with no atom moved. All the others leave it out.", "The hull is built from a list of measured and predicted phases of these elements, in the same method. Most of those were relaxed by a learned potential and then loosely by DFT, which in a few left the potential's cell as it was.", "In our tests the cohesive energies of 22 transition metals missed by 0.4 eV per atom on average, and a compound carries its elements' errors in proportion.", "The states at the Fermi level are averaged over about 0.1 eV.", "A label such as Zr1 counts that element's sites, in the structure's order.", "The formation energy is relative to ω-Zr (lower in r²SCAN than its usual form), fcc Pt and α-Ga.", "Our list of phases has no other structure of this formula, so none was compared."], "values": {"formation_energy_eV_per_atom": -0.855, "energy_above_hull_meV_per_atom": 5, "cohesive_energy_eV_per_atom": 5.12, "band_gap_eV": 0.0, "states_at_fermi_level_per_eV_per_atom": 0.38, "unenhanced_sommerfeld_coefficient_mJ_per_K2_per_mol_of_atoms": 0.89, "density_g_per_cm3": 10.96, "volume_Å3_per_atom": 16.91, "magnetic_order": "none", "formation_energy_with_spin_orbit_eV_per_atom": -0.848, "band_gap_with_spin_orbit_eV": 0.0, "states_at_fermi_level_with_spin_orbit_per_eV_per_atom": 0.38, "dimensions_of_bonding": 3, "is_polar": true, "nearest_neighbours_Å": {"Pt–Ga": 2.5, "Zr–Pt": 2.73, "Zr–Ga": 2.88}, "neighbours": {"Zr1": "6 Pt at 2.73 to 3.43 Å, 8 Ga at 2.89 to 3.20 Å and 2 Zr at 3.47 Å", "Zr2": "10 Ga at 2.88 to 3.42 Å and 5 Pt (2 at 3.05, 2 at 3.28 and 1 at 3.34 Å)", "Pt1": "6 Ga at 2.51 to 2.68 Å and 3 Zr (1 at 2.73 and 2 at 3.05 Å)", "Pt2": "7 Ga (3 at 2.54, 1 at 2.55 and 3 at 2.56 Å) and 2 Zr at 3.28 Å", "Pt3": "5 Ga at 2.50 to 2.58 Å and 5 Zr (2 at 2.89, 2 at 3.08 and 1 at 3.34 Å)", "Ga1": "3 Pt (2 at 2.50 and 1 at 2.58 Å), 5 Ga (1 at 2.67, 2 at 3.21 and 2 at 3.25 Å) and 4 Zr (2 at 2.88, 1 at 3.10 and 1 at 3.13 Å)", "Ga2": "4 Pt (1 at 2.51, 1 at 2.55 and 2 at 2.56 Å), 5 Ga (1 at 2.83, 2 at 2.97 and 2 at 3.20 Å) and 3 Zr (2 at 3.03 and 1 at 3.20 Å)", "Ga3": "3 Pt (2 at 2.54 and 1 at 2.56 Å), 4 Ga (1 at 2.67, 1 at 2.83 and 2 at 2.97 Å) and 3 Zr (2 at 2.91 and 1 at 3.26 Å)", "Ga4": "4 Pt (1 at 2.54, 1 at 2.57 and 2 at 2.68 Å), 5 Ga (1 at 2.73, 2 at 3.20 and 2 at 3.25 Å) and 3 Zr (2 at 3.20 and 1 at 3.42 Å)", "Ga5": "4 Pt (2 at 2.54, 1 at 2.55 and 1 at 2.58 Å), 1 Ga at 2.73 Å and 5 Zr (2 at 2.89, 1 at 3.15 and 2 at 3.16 Å)"}, "shortest_distances_of_other_pairs_Å": {"Pt–Pt": 3.96}, "lowest_mixture_of_other_formulas": [{"formula": "Zr2Pt7Ga16", "space_group": "Cmmm", "share_of_atoms": 0.526, "formation_energy_eV_per_atom": -0.675, "structure_is_by_analogy": true}, {"formula": "ZrPtGa", "space_group": "P-62c", "share_of_atoms": 0.458, "formation_energy_eV_per_atom": -1.08, "structure_is_from": "the Materials Project"}, {"formula": "ZrGa2", "space_group": "Imma", "share_of_atoms": 0.016, "formation_energy_eV_per_atom": -0.642, "structure_is_from": "our own calculations"}], "energy_above_that_mixture_meV_per_atom": 5}, "structure": {"cell": {"a": 4.173, "b": 24.246, "c": 6.686}, "sites": [["Zr", "4a", 0, 0.0195, 0], ["Zr", "4a", 0, 0.3275, 0.0096], ["Pt", "4a", 0, 0.1057, 0.7377], ["Pt", "4a", 0, 0.2768, 0.5261], ["Pt", "4a", 0, 0.4495, 0.7761], ["Ga", "4a", 0, 0.103, 0.3518], ["Ga", "4a", 0, 0.2072, 0.8125], ["Ga", "4a", 0, 0.2083, 0.2352], ["Ga", "4a", 0, 0.3808, 0.4839], ["Ga", "4a", 0, 0.4504, 0.1619]], "relaxed_in": "r²SCAN", "before_relaxation": {"source": "a calculated one from the Alexandria database", "space_group": "Cmc2_1", "cell": {"a": 4.201, "b": 24.522, "c": 6.727}, "sites": [["Zr", "4a", 0, 0.0193, 0], ["Zr", "4a", 0, 0.3273, 0.008], ["Pt", "4a", 0, 0.1057, 0.7359], ["Pt", "4a", 0, 0.2774, 0.52], ["Pt", "4a", 0, 0.4499, 0.7769], ["Ga", "4a", 0, 0.1031, 0.3492], ["Ga", "4a", 0, 0.2072, 0.8038], ["Ga", "4a", 0, 0.2079, 0.2321], ["Ga", "4a", 0, 0.3811, 0.4857], ["Ga", "4a", 0, 0.4506, 0.1625]]}}, "notes_on_the_results": {"notes": ["The ZrGa₂ in the mixture lies 26 meV per atom below a measured form, which is in space group Cmmm (COD 1522709).", "The relaxed crystal is itself among the listed phases, one from Alexandria.", "No lower state came from starting with parallel or opposed spins."]}, "run_times": {"relaxation_and_ground_state": ["The learned potential PET-MAD, first guess at the structure, which DFT may not use (20 atoms): 9 s on 4 vCPUs (Intel Xeon).", "r²SCAN single point, 2 runs (20 atoms): 43 s (120 k-points, light settings) and 60 s (36 k-points, spin-polarised) on 4 vCPUs (Intel Xeon).", "r²SCAN single point, 10 runs: from 19 s (20 atoms, 192 k-points, light settings) to 5.3 min (40 atoms, 96 k-points, spin-polarised, light settings) on 16 vCPUs (Intel Xeon), summing to 12 min.", "r²SCAN relaxation (20 atoms, 120 k-points, 6 steps): 68 s on 16 vCPUs (Intel Xeon).", "r²SCAN single point with band energies (20 atoms, 144 k-points, bands at 168 k-points): 87 s on 16 vCPUs (Intel Xeon).", "r²SCAN single point with density of states (20 atoms, 100 k-points, 800-point k-mesh for the density of states): 37 s on 16 vCPUs (Intel Xeon).", "r²SCAN+SOC single point with density of states (20 atoms, 100 k-points, 800-point k-mesh for the density of states): 3.6 min on 16 vCPUs (Intel Xeon).", "Together these used 5.2 vCPU-hours."]}}